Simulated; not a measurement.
{"formula": "CsAgMgTe2", "space_group": "I-4m2", "property": "spin–orbit splittings at the band edges", "method": {"name": "r²SCAN with spin–orbit coupling", "program": "dft", "known_error": "In our tests on 11 semiconductors with no atom heavier than tellurium, r²SCAN's split-off energies were typically 5% under the measured ones (in Carrier and Wei, arXiv:cond-mat/0403409), while its gaps are usually too narrow, and its spin splittings have had only one test against measurement (Sakano et al., arXiv:1205.3005)."}, "notes": ["The bands, and so the gap, were made self-consistent with spin–orbit coupling, with no atom moved.", "The remaining notes are on the crystal's structure and ground state.", "r²SCAN+rVV10 puts Cu's and Ag's filled d levels too high, so such a compound's gap is typically 0.6 to 1.1 eV too narrow, and can close.", "With spin–orbit coupling a gap in r²SCAN+rVV10 is usually too narrow, so it needn't be nearer the real one than the gap without."], "values": {"r²SCAN_gap_without_the_coupling_eV": 2.3, "r²SCAN_gap_with_the_coupling_eV": 2.1, "valence_top_at": "Γ", "conduction_bottom_at": "Γ", "valence_split_off_energy_eV": 0.62, "valence_spin_splitting_meV": 0, "valence_spin_splitting_coefficient_α_eV_Å": "under 0.05", "conduction_spin_splitting_meV": 0, "conduction_spin_splitting_coefficient_α_eV_Å": "under 0.05"}, "structure": {"cell": {"a": 4.568, "c": 15.754}, "sites": [["Cs", "2a", 0, 0, 0], ["Ag", "2c", 0, 0.5, 0.25], ["Mg", "2d", 0, 0.5, 0.75], ["Te", "4e", 0, 0, 0.3583]], "relaxed_in": "r²SCAN+rVV10", "starting_structure": "a guess, made by putting other elements into another crystal's structure, and relaxing or resizing it with learned potentials"}, "ground_state": {"method": "r²SCAN+rVV10", "program": "dft", "energy_above_hull_meV_per_atom": 0, "magnetic_order": "none"}, "notes_on_the_results": {"notes": ["Without the coupling, the valence edge at Γ has three levels within 137 meV. With it, the second pair of levels there lies 65 meV lower than the first, and the third 663 meV lower. That fits one threefold level which the crystal field has split, with a split-off energy of 620 meV, though the levels' orbitals weren't examined.", "Without the coupling, the conduction edge isn't a threefold level that lies clear of the other bands, so it gets no split-off energy.", "Spins at the valence edge: the band's two branches lie within 1 meV of each other. Near Γ they have no splitting that is linear in k, or one with a coefficient under 0.05 eV Å.", "Spins at the conduction edge: the band's two branches lie within 1 meV of each other. Near Γ they have no splitting that is linear in k, or one with a coefficient under 0.05 eV Å. The fit gives about 0.027, which is too small to be resolved here."]}, "run_times": {"this_property": ["r²SCAN single point, 2 runs (5 atoms): 6 s (75 k-points) and 9 s (243 k-points) on 4 vCPUs (Intel Xeon).", "r²SCAN single point with band energies, 6 runs (5 atoms, 75 k-points): from 6 s (bands at 3 k-points) to 12 s (bands at 54 k-points) on 4 vCPUs (Intel Xeon), summing to 43 s.", "r²SCAN+SOC single point with band energies (5 atoms, 75 k-points, with a search for the band edges over many further k-points): 12 s on 16 vCPUs (Intel Xeon).", "Together these used 7.1 vCPU-minutes."]}}